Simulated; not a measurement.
{"formula": "K5SnBi3", "space_group": "P2_1/c", "property": "Mössbauer parameters", "of": {"nucleus": "119Sn"}, "method": {"name": "r²SCAN+rVV10", "program": "dft", "known_error": "In our tests its isomer shifts missed 27 measured ones by 0.12 mm/s on average, and its splittings were typically a quarter off, and too large for tin(II)."}, "notes": ["The parameters are for atoms at rest. Velocities are for the γ ray of 23.87 keV. The splitting has the sign of eQVzz, for the excited level's tabulated quadrupole moment Q of −132 mb (Stone, IAEA, INDC(NDS)-0833, 2021).", "The isomer shift is against CaSnO₃ or SnO₂, from the density at the nucleus by a straight line that is fitted to the measured shifts of 27 sites. How well it ranks similar crystals hasn't been tested.", "Spin–orbit coupling is left out, which can move the gradients at and beside Sn and Bi. In our tests it moved some heavy elements' by next to nothing, and Bi's in Bi₂Se₃ by over half.", "The remaining notes are on the crystal's structure and ground state.", "Without spin–orbit coupling, the gap in r²SCAN+rVV10 of a compound of Pb, Bi or Po can be far wider than the real one, as it is in PbTe and Bi₂Te₃.", "With spin–orbit coupling a gap in r²SCAN+rVV10 is usually too narrow, so it needn't be nearer the real one than the gap without."], "structure": {"cell": {"a": 10.039, "b": 8.74, "c": 19.103, "beta": 121.48}, "sites": [["K", "4e", 0.0017, 0.1823, 0.4223], ["K", "4e", 0.0594, 0.5015, 0.7565], ["K", "4e", 0.2966, 0.4995, 0.5886], ["K", "4e", 0.3158, 0.1645, 0.7396], ["K", "4e", 0.4103, 0.5163, 0.077], ["Sn", "4e", 0.3377, 0.6465, 0.4114], ["Bi", "4e", 0.0731, 0.7358, 0.9192], ["Bi", "4e", 0.3487, 0.7393, 0.2679], ["Bi", "4e", 0.3525, 0.1942, 0.9333]], "relaxed_in": "r²SCAN+rVV10", "starting_structure": "a measured one from the Crystallography Open Database"}, "values": {"sites": {"Sn": {"isomer_shift_mm_per_s": 1.99, "quadrupole_splitting_mm_per_s": 0.44, "Vzz_1e21_V_per_m2": -5.03, "asymmetry": 0.54, "Vzz_axis": "at 29° to its shortest bond (to Bi)"}}}, "ground_state": {"method": "r²SCAN+rVV10", "program": "dft", "energy_above_hull_meV_per_atom": 7, "magnetic_order": "none"}, "notes_on_the_results": {"notes": ["By Löwdin's projections, Sn's valence shell holds 1.43 s and 2.49 p electrons, of which the p orbital along the axis of Vzz holds 0.85 electrons, and the two across it 0.82 each on average. These counts move charge from anions to cations, so they compare only between sites with like neighbours, and to about 0.03 electron. In our tests an imbalance of under 0.2 electron followed the gradient poorly. In a few test crystals an s electron was worth about +3.6 mm/s of shift, and a p electron −0.4."]}, "run_times": {"this_property": ["r²SCAN+rVV10 single point with electric field gradients (36 atoms, 36 k-points): 51 s on 16 vCPUs (AMD EPYC).", "r²SCAN+rVV10 single point (36 atoms, 36 k-points): 87 s on 16 vCPUs (AMD EPYC).", "Together these used 37 vCPU-minutes."]}}